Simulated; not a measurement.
{"formula": "Ba5Ti4MoO15", "space_group": "Cmmm", "property": "a calculation that gave no result", "of": {"calculation": "a slab", "settings": {"faces": 3, "most_electrons": 2100, "hybrid_electrons": 1200, "states": true, "thickness": 12, "hybrid": false}, "face": "(0 4 1)", "cut": "2 of 2"}, "method": {"name": "a slab, for the crystal as relaxed in r²SCAN", "program": "dft"}, "notes": ["The remaining notes are on the crystal's structure and ground state.", "Without a U, r²SCAN can turn an insulating oxide or halide with moments into a metal.", "r²SCAN can give a metal moments that are too large, or that the real one lacks, and can choose the wrong order."], "caution": "Some of these results are doubtful; see the notes after them.", "structure": {"cell": {"a": 5.675, "b": 28.397, "c": 3.991}, "sites": [["Ba", "2a", 0, 0, 0], ["Ba", "4i", 0, 0.2003, 0], ["Ba", "4i", 0, 0.398, 0], ["Ti", "4j", 0, 0.1005, 0.5], ["Ti", "4j", 0, 0.2997, 0.5], ["Mo", "2c", 0.5, 0, 0.5], ["O", "2b", 0.5, 0, 0], ["O", "4f", 0.25, 0.25, 0.5], ["O", "4i", 0, 0.1003, 0], ["O", "4i", 0, 0.2998, 0], ["O", "8q", 0.2474, 0.0509, 0.5], ["O", "8q", 0.2491, 0.3495, 0.5]], "relaxed_in": "r²SCAN", "starting_structure": "a calculated one from the Materials Project"}, "ground_state": {"method": "r²SCAN", "program": "dft", "energy_above_hull_meV_per_atom": 5, "magnetic_order": "antiferromagnetic"}, "notes_on_the_results": {"notes": ["Those differ slightly, which adds to the error of any difference between the runs, and can by itself fail a check.", "The slab of (0 4 1) gave no values. A run needed more time or memory than it was given.", "The remaining notes are on the crystal's structure and ground state.", "The ground state's Fermi level lies about 0.9 eV above a gap of about 1.2 eV, with 4 electrons between them for every 50 atoms."]}, "run_times": {"this_calculation": ["The learned potential PET-OMat, first guess at the structure, which DFT may not use (50 atoms): 15 s on 4 vCPUs (AMD EPYC).", "The learned potential PET-OMat, screening and relaxations of candidate slabs, 4 runs: from 83 s (at most 96 atoms, 1 face) to 5.9 min (at most 173 atoms, 6 faces) on 16 vCPUs (AMD EPYC), summing to 11 min.", "r²SCAN relaxation in a fixed cell (150 atoms, 12 k-points, spin-polarised, cell with vacuum, 7 steps): 37 min on 32 vCPUs (Intel Xeon).", "r²SCAN relaxation in a fixed cell, 5 runs (50 atoms, spin-polarised, cell with vacuum): from 2.0 min (40 k-points, 7 steps) to 3.8 min (30 k-points, 9 steps) on 16 vCPUs (AMD EPYC), summing to 14 min.", "r²SCAN single point, with its SCF unconverged (150 atoms, 20 k-points, spin-polarised, cell with vacuum): 3.6 h on 32 vCPUs (Intel Xeon).", "r²SCAN single point, out of memory (150 atoms, 20 k-points, spin-polarised, cell with vacuum): 5 s on 32 vCPUs (Intel Xeon).", "r²SCAN single point (150 atoms, 20 k-points, spin-polarised, cell with vacuum): 53 min on 32 vCPUs (AMD EPYC).", "r²SCAN single point, 7 runs (50 atoms, spin-polarised): from 1.7 min (70 k-points, cell with vacuum) to 7.2 min (380 k-points) on 16 vCPUs (AMD EPYC), summing to 24 min.", "r²SCAN relaxation in a fixed cell, with its SCF unconverged, 2 runs (150 atoms, 12 k-points, spin-polarised, cell with vacuum, 3 steps): 6.5 to 8.4 h each on 32 vCPUs (Intel Xeon).", "r²SCAN relaxation in a fixed cell, out of memory (150 atoms, 12 k-points, spin-polarised, cell with vacuum): 6 s on 32 vCPUs (Intel Xeon).", "Together these used 653 vCPU-hours."]}}